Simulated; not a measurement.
{"formula": "K2(H6TeO6)(SeO4)", "space_group": "C2/c", "property": "lattice thermal conductivity", "of": {"temperature_K": 300}, "method": {"name": "the phonons' Boltzmann equation with three-phonon, four-phonon and isotope scattering, and wave-like tunnelling between branches, on forces from r²SCAN", "program": "The DFT code, phono3py 4.13 and FourPhonon 1.3, with our own scripts for the force constants", "known_error": "In our tests near 300 K, some in PBEsol, crystals that were too anharmonic for this method or had imaginary modes came out at 0.3 to 4 times the measured value."}, "notes": ["Wavevectors q are in the reciprocal axes of the conventional cell.", "The values leave out spin–orbit coupling.", "The remaining notes are on the crystal's structure and ground state.", "The gap in r²SCAN is typically 20 to 30% too narrow, by our tests."], "caution": "Some of these results are doubtful; see the notes after them.", "structure": {"cell": {"a": 11.575, "b": 6.424, "c": 13.758, "beta": 106}, "sites": [["K", "8f", 0.1512, 0.196, 0.6395], ["H", "8f", 0.0952, 0.4823, 0.4326], ["H", "8f", 0.1059, 0.0152, 0.8926], ["H", "8f", 0.1616, 0.3007, 0.1399], ["Te", "4c", 0.25, 0.25, 0], ["Se", "4e", 0, 0.2876, 0.25], ["O", "8f", 0.034, 0.4342, 0.1629], ["O", "8f", 0.0982, 0.1114, 0.9473], ["O", "8f", 0.1175, 0.1405, 0.3], ["O", "8f", 0.1713, 0.4834, 0.4873], ["O", "8f", 0.2325, 0.2207, 0.1352]], "relaxed_in": "r²SCAN", "starting_structure": "a measured one from the Crystallography Open Database"}, "values": {"conductivity_W_per_m_K": null}, "ground_state": {"method": "r²SCAN", "program": "dft", "energy_above_hull_meV_per_atom": 0, "magnetic_order": "none"}, "notes_on_the_results": {"notes": ["The conductivity isn't settled, since the calculation gives its phonons a mean width of 11.1% of their frequencies, which is too wide for the method, whose limit is 8%. That width may be the method's error, since the crystal has stiff bonds, with phonons up to 3394 cm⁻¹, and where such bonds swing, as in a molecular ion, this method can overstate four-phonon scattering. Without four-phonon scattering, whose calculated rates are unsure once they are so high, the mean width would be 3.8%. The fitted force constants give no imaginary phonon.", "The solution itself came to 0.93 W/(m K), as a mean over directions. That and the figures below may be far off, and count as no values. In our tests, crystals that were too anharmonic mostly came out at 0.4 to 0.9 times their measured conductivities, but CuI at 4 times. The force constants were fitted to the forces in 70 randomly displaced supercells, with Born charges found by perturbation theory with r²SCAN.", "By direction, the solution came to 1.02 W/(m K) along a, 0.77 along b and 0.95 along c, and its principal values are 0.77, 0.92 and 1.09. The lowest lies along b.", "The heat capacity is 2.01 MJ/(m³ K). In displacements as large as classical thermal motion's, the cubic forces are 17% of the harmonic ones. The strongest bonds set that figure, which says little of a loosely held atom. Over all the modes, most of which carry little heat, the phonons' widths are on average 11.1% of their frequencies, and would be 3.8% without four-phonon scattering. Four-phonon collisions make 35% of the scattering of those that carry the heat.", "Half of the heat is carried by phonons below 36 cm⁻¹, and nine tenths below 199, in a spectrum that reaches 3394 and whose widest gap runs from 1281 to 3107. Half is carried by free paths of over 3.8 nm, in modes that hold 0.80% of the heat capacity. Half is carried by phonons that are faster than 2.2 km/s, and half by those that live longer than 1.7 ps. These medians follow whichever modes still carry the heat, so more scattering can raise them.", "By frequency, in steps of 50 cm⁻¹ from zero, the shares of the heat are 69, 14, 4, 3, 3, 1 and 3%, with 3% above 350. By branch, counted from the lowest at each wavevector, the first 6 carry 21, 24, 18, 7, 4 and 2%, and the other 114 together 23%.", "These are the 8 modes with the largest shares of the heat on this mesh of 126 wavevectors, each with its number of equivalent wavevectors, its frequency, speed and lifetime, and their joint share: branch 3 at q = (0, 0, 1/3), ×2, 28 cm⁻¹, 3.7 km/s, 4.8 ps, 4.8%; branch 3 at q = (0, 1/7, 0), ×2, 27 cm⁻¹, 3.5 km/s, 5.3 ps, 3.8%; branch 2 at q = (1/3, 0, 0), ×2, 26 cm⁻¹, 2.6 km/s, 6.8 ps, 3.8%; branch 1 at q = (1/3, 1/7, −1/3), ×4, 27 cm⁻¹, 3.1 km/s, 2.9 ps, 3.7%; branch 1 at q = (0, 0, 1/3), ×2, 20 cm⁻¹, 3.0 km/s, 5.2 ps, 3.5%; branch 1 at q = (1/3, 0, 0), ×2, 19 cm⁻¹, 2.4 km/s, 7.2 ps, 3.5%; branch 2 at q = (1/3, 1/7, 0), ×4, 31 cm⁻¹, 2.8 km/s, 3.3 ps, 3.4%; branch 2 at q = (0, 1/7, 1/3), ×4, 23 cm⁻¹, 2.8 km/s, 3.1 ps, 3.0%. The modes nearest Γ also stand for the longer waves that the mesh misses, so their shares, and those of the lowest frequencies, depend on the mesh. The four-phonon rates are sampled at random, so the lifetime and share of a mode that is scattered mostly that way can be far off.", "It would be 26% higher without four-phonon scattering, the same with one isotope of each element, and the same by relaxation times. Tunnelling between modes gives 63% of it, or 0.59 W/(m K), which is left out of the shares of the heat above. Our own correction for the longest sound waves, which phono3py's mesh samples poorly, gives 7% of the conductivity. In grains of 100 nm, whose walls scatter every phonon, it is 0.90 W/(m K), or 97% as much. That includes 0.59 W/(m K) of tunnelling, which was calculated again with the walls' scattering added to the modes' widths. Of the heat in those grains, tunnelling aside, half is carried below 39 cm⁻¹ and nine tenths below 209, and the lowest three branches carry 61%. With tunnelling, the conductivity within such a grain is 0.99 W/(m K) along a, 0.75 along b and 0.93 along c. Tunnelling isn't calculated again for the mean values without four-phonon scattering and with one isotope of each element, but is held at 0.59 W/(m K).", "By the fitted force constants, the lowest optical mode at Γ is 47 cm⁻¹, moving the atoms mostly along b, with 39% of its kinetic energy on O, 35% on Te and 25% on K; and the lowest mode of the waves that double the cell, at q = (0, 0, 1/2), is 28 cm⁻¹, with 35% of its kinetic energy on O, 24% on Te, 22% on K and 17% on Se. Under 40 cm⁻¹ the fit can be off by tens of cm⁻¹, and can hide a weak instability. A mode can be low because its atoms are heavy, so these shares needn't show which atom is held most loosely.", "At 300 K its phonons are strongly damped. Heat then also shifts their frequencies, which is left out, and can change the value by a third or more. The widths and the four-phonon share may be too high, and the conductivity too low, since the crystal has stiff bonds, with phonons up to 3394 cm⁻¹, and where such bonds swing, as in a molecular ion, this method can overstate four-phonon scattering. Hydrogen's zero-point motion is large, and its effect on the force constants is left out. In our test, r²SCAN gave LiH 1.5 times its measured conductivity, and NaH 3 times a pressed pellet's.", "A separate calculation of its harmonic spectrum, by frozen waves, found no imaginary mode at its own wavevectors."]}, "run_times": {"this_property": ["Drawing of randomly displaced supercells: 5 s on 4 vCPUs (AMD EPYC).", "r²SCAN single point, 74 runs: from 6 s (120 atoms, 2 k-points) to 67 s (200 atoms, 2 k-points) on 16 vCPUs, summing to 19 min.", "r²SCAN DFPT permittivity and Born charges with their ground state (40 atoms, 24 k-points, further k-points of its own for the field's response): 33 s on 16 vCPUs (Intel Xeon).", "phono3py and FourPhonon, phonon Boltzmann transport with three-phonon scattering and randomly sampled four-phonon processes, after a fit of force constants to given forces (40 atoms, 126 three-phonon q-points): 17 min on 16 vCPUs (Intel Xeon).", "Together these used 9.7 vCPU-hours."]}}